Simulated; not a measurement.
{"formula": "LaAu4Zn2", "space_group": "I4/mmm", "property": "plasma frequency and Fermi velocity", "method": {"name": "r²SCAN", "program": "The DFT code and BoltzTraP2 26.3.1", "known_error": "In our tests on 28 metals, its plasma frequencies missed the measured ones by 13% in the median and were mostly too high, most of all in the magnets Fe and FeSn, at 1.7 and 2.6 times the measured."}, "notes": ["BoltzTraP2 interpolated the bands from 405 irreducible k-points. The sums over the Fermi surface are at 300 K, without spin–orbit coupling. The plasma frequency is Drude's, unscreened. All electrons are taken to have one mean free path λ, which isn't calculated. Correlations that make electrons heavier are left out."], "structure": {"cell": {"a": 7.039, "c": 5.374}, "sites": [["La", "2a", 0, 0, 0], ["Au", "8h", 0.3019, 0.3019, 0], ["Zn", "4d", 0, 0.5, 0.25]], "relaxed_in": "r²SCAN", "starting_structure": "a calculated one from the Alexandria database"}, "values": {"plasma_frequency_eV": 5.24, "rms_fermi_velocity_1e5_m_per_s": 7.0, "resistivity_times_mean_free_path_1e-16_ohm_m2": 13.6, "lowest_plasma_frequency_eV": 5.08, "highest_plasma_frequency_eV": 5.55, "resistivity_times_mean_free_path_along_best_axis_1e-16_ohm_m2": 12.4, "resistivity_times_mean_free_path_along_worst_axis_1e-16_ohm_m2": 14.3}, "ground_state": {"method": "r²SCAN", "program": "dft", "energy_above_hull_meV_per_atom": 0, "magnetic_order": "none"}, "notes_on_the_results": {"notes": ["The plasma frequency is 5.08 eV in the ab plane and 5.55 along c, with a root mean square of 5.24. On their own k-mesh, these sums have 0.41 states per eV and atom at the Fermi level.", "The resistivity times λ is 14.3 × 10⁻¹⁶ Ω m² in the ab plane and 12.4 along c, with a harmonic mean of 13.6."]}, "run_times": {"this_property": ["r²SCAN single point with band energies, 2 runs (7 atoms, 320 k-points): 17 s (bands at 75 k-points) and 18 s (bands at 150 k-points) on 4 vCPUs (AMD EPYC).", "r²SCAN single point with band energies, 3 runs (7 atoms, 320 k-points): from 12 s (bands at 405 k-points) to 15 s (bands at 320 k-points) on 16 vCPUs (AMD EPYC), summing to 42 s.", "BoltzTraP2, band interpolation and Boltzmann transport, 3 runs (7 atoms, 4 bands): from 12 s (75 irreducible k-points) to 13 s (150 irreducible k-points) on 4 vCPUs (AMD EPYC), summing to 37 s.", "Together these used 16 vCPU-minutes."]}}